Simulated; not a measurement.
{"formula": "KTl2AlF6", "space_group": "Fm-3m", "property": "spin–orbit splittings at the band edges", "method": {"name": "r²SCAN with spin–orbit coupling", "program": "dft", "known_error": "In our tests on 11 semiconductors with no atom heavier than tellurium, r²SCAN's split-off energies were typically 5% under the measured ones (in Carrier and Wei, arXiv:cond-mat/0403409), while its gaps are usually too narrow, and its spin splittings have had only one test against measurement (Sakano et al., arXiv:1205.3005)."}, "notes": ["The bands, and so the gap, were made self-consistent with spin–orbit coupling, with no atom moved.", "The crystal has an inversion, which with time reversal keeps every level twofold, so no band's spins are split.", "The remaining notes are on the crystal's structure and ground state.", "Without spin–orbit coupling, the gap in r²SCAN of a halide of Tl or Pb is typically about 10% too narrow.", "With spin–orbit coupling a gap in r²SCAN is usually too narrow, so it needn't be nearer the real one than the gap without."], "structure": {"cell": {"a": 8.656}, "sites": [["K", "4a", 0, 0, 0], ["Tl", "8c", 0.25, 0.25, 0.25], ["Al", "4b", 0.5, 0.5, 0.5], ["F", "24e", 0.2905, 0, 0]], "relaxed_in": "r²SCAN", "starting_structure": "a calculated one from the Open Quantum Materials Database"}, "values": {"r²SCAN_gap_without_the_coupling_eV": 5.03, "r²SCAN_gap_with_the_coupling_eV": 4.77, "valence_top_at": "X", "conduction_bottom_at": "X", "valence_spin_splitting_meV": 0, "valence_spin_splitting_coefficient_α_eV_Å": 0, "conduction_spin_splitting_meV": 0, "conduction_spin_splitting_coefficient_α_eV_Å": 0}, "ground_state": {"method": "r²SCAN", "program": "dft", "energy_above_hull_meV_per_atom": 0, "magnetic_order": "none"}, "notes_on_the_results": {"notes": ["Without the coupling, neither edge is a threefold level that lies clear of the other bands, so no split-off energy is given."]}, "run_times": {"this_property": ["r²SCAN+SOC single point with band energies (10 atoms, 4×4×4 k-mesh, with a search for the band edges over many further k-points): 5 s on 16 vCPUs (AMD EPYC)."]}}